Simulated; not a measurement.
{"material": "amorphous La₂Hf₂O₇", "defect": "N in place of O", "method": "These results are calculated by density functional theory, in the hybrid HSE06 unless a key names another functional. The film is modelled by 6 periodic cells, with no surface, which were chosen from 8 for a low energy and a wide gap. First the learned potential PET-MAD-S 1.6 quenched them from the melt at about 80 K/ps, with springs to keep hot anions from pairing. r²SCAN then aged each by keeping whichever of over 100 local disturbances lowered it, and r²SCAN+rVV10 relaxed it to zero stress. Plain r²SCAN then relaxed its atoms once more. Each site is a random O atom of a cell. The film only relaxes about the defect, and isn't melted or annealed with it, so an impurity that was there during growth may be bonded otherwise. Our plane-wave PAW DFT code relaxed each charge at fixed volume and spin, first in r²SCAN (500 eV) from distorted starts and from the neighbouring charges' structures, and then in HSE06 (450 eV) from the best of those, at Γ. Spin–orbit coupling and zero-point motion are left out. Charged cells have Kumagai and Oba's correction, and vertical levels that of Gake et al., both in our own code, with the film's dielectric constants from perturbation theory in r²SCAN, at Γ in one to three of its cells.", "known_error": "In our tests, mostly on vacancies, H and main-group guests in oxides and nitrides, a site's thermodynamic level in HSE06 moved by 0.05 eV in VASP at the same structures (root mean square), by 0.2 in a cell four times as large, and by 0.2 with 60% more starts, which moved a mean of six sites by 0.1. Most hardly moved, and a few by 1 eV or more. Those starts moved HSE06's vertical levels by 0.4 eV, and formation energies in both HSE06 and r²SCAN by 0.2, apart from two sites in Si₃N₄. Where we compared them, HSE06's gaps of such cells lay from about 1.5 eV under measured ones (SiO₂ and AlN) to about 1 over (Nb₂O₅), so whether a level near an edge is in a real film's gap isn't settled.", "check_against_measurements": "In HSE06, eleven vertical levels in amorphous oxides were 0.9 eV from measured absorption, photoemission and detrapping energies (root mean square), which misses our bar of 0.6, though an absorption also has the attraction that these leave out. The error in a change was 1.2 eV, against 2.1 for predicting none. HSE06's thermodynamic levels in two silicate glasses failed against redox potentials in melts: under 80% of pairs were in order, and changes were worse than predicting none. A melt compensates each charge and these cells don't, and the errors follow the defect's charge, by about 1 eV for each unit.", "definitions": "A level is the Fermi level at which two relaxed charges are equal in energy, whatever barrier lies between them. A vertical level keeps the atoms of its first charge, and has no attraction between electron and hole. Each method's edges are its own highest filled and lowest empty levels of the same cell with nothing added. They can be tail states, and they and the film's own traps can lie on the miscoordinated atoms that a fast quench leaves. U is the level at which a charge gains an electron less that at which it loses one. It is given only at sites where every carrier is on or beside the defect, so its mean needn't be the difference of the mean levels. A carrier counts as spread if under about half of it lies in a sphere of 15 atoms' volume. So small a cell can't hold a shallow, hydrogen-like state. A state with no unpaired electron is spin-restricted. Each method has its own state of each charge, which is the lowest that it found, except that one with a spread carrier has to be 0.7 eV lower to count, and one with a carrier trapped elsewhere 0.5 eV. Charges that weren't tried can be lower, as the film itself can trap further carriers. A bond is any contact within 0.45 Å of the covalent radii's sum that no third atom bridges at over 80°. Formation energies have the Fermi level at the method's own valence edge, and exchange atoms with N₂ molecules and O₂ molecules. They leave out what the glass itself gained, where undoing the defect shows a gain. An atom's spin or share is that in its Voronoi cell.", "charges_tried": ["+1", "0", "−1"], "site": "3 of 6", "place_angstrom": [11.13, 9.45, 9.7], "bonds_of_the_O_that_was_there_in_r2scan": "Hf at 2.03, La at 2.40, La at 2.68 Å", "the_host_cells_atoms_by_number_of_bonds_in_r2scan": {"Hf": {"5": 3, "6": 16, "7": 1}, "La": {"5": 1, "6": 3, "7": 7, "8": 8, "9": 1}, "O": {"3": 20, "4": 47, "5": 3}}, "structure_before_relaxing_made_from_the_r2scan_host": {"lattice_angstrom": [[11.878, 0.213, 0.035], [0.215, 11.761, 0.107], [0.031, 0.102, 11.601]], "positions_angstrom": {"Hf1": [8.32, 0.22, 1.72], "Hf2": [8.9, 5.42, 9.93], "Hf3": [9.6, 3.2, 1.26], "Hf4": [8.86, 8.99, 3.37], "Hf5": [3.09, 10.81, 6.84], "Hf6": [11.25, 7.83, 5.2], "Hf7": [8.63, 0.11, 5.78], "Hf8": [8.34, 3.37, 7.38], "Hf9": [8.2, 1.29, 10.08], "Hf10": [3.01, 11.13, 1.53], "Hf11": [10.87, 5.51, 7.36], "Hf12": [6.69, 7.65, 9.82], "Hf13": [4.72, 1.98, 1.8], "Hf14": [6.96, 2.97, 3.93], "Hf15": [0.87, 2.73, 1.65], "Hf16": [2.46, 3.64, 7.59], "Hf17": [12.36, 8.85, 8.2], "Hf18": [5.81, 8.55, 2.03], "Hf19": [3.46, 4.99, 1.31], "Hf20": [4.3, 4.86, 4.51], "La21": [11.92, 11.23, 11.11], "La22": [5.7, 1.19, 7.35], "La23": [5.98, 11.13, 4.28], "La24": [7.05, 5.65, 1.49], "La25": [11.6, 6.52, 1.8], "La26": [3.09, 8.28, 11.35], "La27": [5.18, 4.05, 9.68], "La28": [0.02, 12.08, 7.2], "La29": [9.1, 9.24, 11.42], "La30": [11.3, 2.83, 9.51], "La31": [7.27, 6.34, 5.54], "La32": [2.79, 1.07, 9.82], "La33": [2.66, 8.25, 4.17], "La34": [1.42, 5.57, 10.1], "La35": [-1.32, 3.19, 4.52], "La36": [8.71, 8.99, 7.62], "La37": [4.11, 7.35, 7.68], "La38": [5.72, 10.82, 10.55], "La39": [2.62, 1.7, 4.64], "La40": [11.44, -0.19, 3.33], "O41": [7.03, 1.4, 5.2], "O42": [1.76, 3.27, 9.64], "O43": [10.84, 7.6, 7.4], "O44": [2.39, 10.52, -0.37], "O45": [8.33, 1.93, 0.34], "O46": [7.36, 10.03, 2.22], "O47": [9.73, 1.57, 2.54], "O48": [10.02, 0.65, 9.77], "O49": [0.94, 5.0, 7.61], "O50": [10.21, 10.87, 1.39], "O51": [0.65, 0.71, 9.46], "O52": [1.02, 7.27, 0.22], "O53": [3.57, 5.73, 11.05], "O54": [6.6, 7.38, 7.77], "O55": [8.24, 3.83, 5.38], "O56": [6.61, 1.35, 2.47], "O57": [8.28, 1.33, 7.6], "O58": [9.63, 7.95, 1.83], "O59": [4.84, 8.41, 9.79], "O60": [9.13, 5.0, 0.32], "O61": [3.68, 9.11, 6.22], "O62": [1.93, 9.9, 2.62], "O63": [4.82, 9.22, 3.61], "O64": [3.64, 5.18, 8.39], "O65": [3.09, 3.83, 5.69], "O66": [1.45, 10.37, 8.0], "O67": [6.83, 5.65, 10.36], "O68": [10.8, 9.4, 4.0], "O69": [7.43, 9.58, 9.54], "O70": [8.7, 3.3, 9.53], "O71": [5.19, 3.88, 1.0], "O72": [4.59, 9.8, 0.91], "O73": [10.36, 1.11, 5.24], "O74": [10.9, 5.29, 9.55], "O75": [10.77, 5.75, 5.37], "O76": [11.31, 2.68, 0.22], "O77": [8.23, 3.85, 2.61], "O78": [10.13, 10.65, 6.89], "O79": [1.21, 0.68, 1.27], "O80": [7.32, 10.61, 6.35], "O81": [3.87, 0.41, 2.86], "O82": [4.89, 2.86, 3.86], "O83": [4.78, 6.4, 5.62], "O84": [0.61, 7.05, 3.71], "O85": [8.97, 8.03, 5.23], "O86": [3.12, 5.68, 3.22], "O87": [3.99, 2.48, 8.36], "O88": [1.44, 4.62, 0.89], "O89": [6.41, 3.6, 7.66], "O90": [7.94, 11.42, 11.49], "O91": [1.64, 11.42, 5.45], "O92": [8.78, 5.41, 7.77], "O93": [8.81, 7.41, 9.81], "O94": [6.26, 4.95, 3.9], "O95": [1.96, 7.69, 9.03], "O96": [2.93, 2.95, 2.04], "O97": [4.73, 6.87, 1.54], "O98": [4.23, 11.32, 8.5], "O99": [11.12, 4.16, 2.37], "O100": [0.59, 2.06, 3.55], "O101": [10.52, 3.43, 7.15], "O102": [0.98, 8.34, 6.09], "O103": [6.22, 1.19, 9.64], "O104": [4.39, 12.73, 11.95], "O105": [6.98, 8.09, 11.87], "O106": [1.58, 1.91, 6.97], "O107": [7.24, 7.52, 3.21], "O108": [8.74, 11.14, 3.92], "O109": [4.19, 0.26, 5.72], "N110": [11.13, 9.45, 9.7]}}, "gap_in_hse06_ev": 5.34, "gap_in_r2scan_ev": 4.25, "levels": [{"charges": "+1/0", "above_valence_edge_in_hse06_ev": 2.07, "below_conduction_edge_in_hse06_ev": 3.28, "above_valence_edge_in_r2scan_ev": 1.27}, {"charges": "0/−1", "above_valence_edge_in_hse06_ev": 2.49, "below_conduction_edge_in_hse06_ev": 2.85, "above_valence_edge_in_r2scan_ev": 1.73}], "vertical_levels": [{"from_charge": "0", "to_charge": "+1", "above_valence_edge_in_hse06_ev": 0.57, "below_conduction_edge_in_hse06_ev": 4.77}, {"from_charge": "0", "to_charge": "−1", "above_valence_edge_in_hse06_ev": 3.66, "below_conduction_edge_in_hse06_ev": 1.68}, {"from_charge": "−1", "to_charge": "0", "above_valence_edge_in_hse06_ev": 1.33, "below_conduction_edge_in_hse06_ev": 4.02}], "u_by_charge_in_hse06_ev": {"0": 0.43}, "states_in_hse06": [{"charge": "+1", "unpaired_electrons": 0, "carriers": "on or beside the defect", "lowest_of_the_charges_tried_at_fermi_levels": "below 2.07 eV", "formation_energy_in_hse06_ev": 3.14, "formation_energy_in_r2scan_ev": 3.89, "correction_included_in_hse06_ev": 0.07, "bonds_of_the_added_N": "O at 1.50, Hf at 2.29, La at 2.55, La at 2.56, La at 2.92 Å", "new_bonds_between_anions": ["O48–N110 at 1.50 Å"], "other_minima": [{"uncorrected_energy_over_this_in_hse06_ev": 0.3, "unpaired_electrons": 2}], "unpaired_electrons_tried_in_either_method": [0, 2], "starts": {"HSE06": 2, "r²SCAN": 16}, "largest_force_ev_per_angstrom": 0.031, "relaxed_positions_of_atoms_that_moved_over_0.15_angstrom": {"Hf9": [8.34, 0.95, 9.93], "Hf17": [12.28, 9.04, 8.13], "La21": [11.91, 11.36, 11.37], "La30": [11.43, 3.1, 9.51], "La32": [2.6, 0.96, 9.67], "O45": [8.7, 1.66, 0.15], "O48": [9.78, -0.62, 9.67], "O49": [0.89, 4.82, 7.7], "O51": [0.24, 0.77, 9.5], "O57": [8.5, 1.21, 7.67], "O60": [9.04, 4.89, 0.27], "O66": [1.47, 10.53, 8.02], "O70": [8.89, 3.17, 9.48], "O78": [10.24, 10.6, 6.77], "O79": [1.15, 0.65, 1.41], "O89": [6.5, 3.48, 7.76], "O95": [1.81, 7.79, 8.98], "O102": [0.91, 8.51, 6.12], "O103": [6.45, 1.08, 9.61], "O106": [1.76, 1.74, 7.2], "N110": [10.76, 9.86, 9.63]}}, {"charge": "0", "unpaired_electrons": 1, "carriers": "on or beside the defect", "lowest_of_the_charges_tried_at_fermi_levels": "above 2.07 eV and below 2.49 eV", "formation_energy_in_hse06_ev": 5.21, "formation_energy_in_r2scan_ev": 5.16, "bonds_of_the_added_N": "Hf at 2.18, La at 2.55, La at 2.68, La at 2.95 Å", "atoms_with_most_spin": [{"atom": "N110", "spin": 0.9}], "unpaired_electrons_tried_in_either_method": [1], "starts": {"HSE06": 1, "r²SCAN": 12}, "largest_force_ev_per_angstrom": 0.021, "relaxed_positions_of_atoms_that_moved_over_0.15_angstrom": {"N110": [10.98, 9.5, 9.62]}}, {"charge": "−1", "unpaired_electrons": 0, "lowest_of_the_charges_tried_at_fermi_levels": "above 2.49 eV", "formation_energy_in_hse06_ev": 7.7, "formation_energy_in_r2scan_ev": 6.89, "correction_included_in_hse06_ev": 0.07, "bonds_of_the_added_N": "Hf at 2.02, La at 2.34, La at 2.56, La at 3.09 Å", "unpaired_electrons_tried_in_either_method": [0], "starts": {"HSE06": 1, "r²SCAN": 8}, "largest_force_ev_per_angstrom": 0.021, "relaxed_positions_of_atoms_that_moved_over_0.15_angstrom": {"O52": [1.14, 7.19, 0.31], "O106": [1.48, 2.0, 6.89]}}]}